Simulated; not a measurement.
{"formula": "AgAu2F8", "space_group": "C2", "property": "band gap", "method": {"name": "HSE06, without phonons or spin–orbit coupling", "program": "dft", "known_error": "We have no test on such magnets, and in our tests on 44 magnetic insulators of 3d metals HSE06 missed the measured gap by 0.7 eV on average."}, "notes": ["The least direct gap is taken within one spin.", "HSE06's band edges were sought on its k-mesh, at points where the ground state's bands lie at or near their edges, and where its own levels pointed to a narrower gap. So a place that symmetry doesn't fix is usually taken from those bands, and is only rough.", "HSE06 with spin–orbit coupling isn't set up here for magnets.", "Spin–orbit coupling, which is left out, may change this gap.", "Coordinates of k are in the reciprocal axes of the conventional cell.", "The remaining notes are on the crystal's structure and ground state.", "The ground state's two gaps alone don't show whether spin–orbit coupling has inverted the bands.", "r²SCAN can choose the wrong magnetic order, or give one to a crystal that really has none."], "caution": "The crystal's structure or ground state is in some doubt; see the notes after the results.", "structure": {"cell": {"a": 12.075, "b": 5.43, "c": 11.498, "beta": 119.44}, "sites": [["Ag", "4c", 0.0005, 0, 0.2375], ["Au", "4c", 0.2493, 0.9957, 0.6237], ["Au", "4c", 0.2493, 0.9992, 0.1254], ["F", "4c", 0.1194, 0.6991, 0.2361], ["F", "4c", 0.1201, 0.3001, 0.8821], ["F", "4c", 0.1207, 0.1901, 0.1358], ["F", "4c", 0.1209, 0.808, 0.4794], ["F", "4c", 0.1207, 0.8125, 0.9764], ["F", "4c", 0.1224, 0.6985, 0.7342], ["F", "4c", 0.1225, 0.2892, 0.3845], ["F", "4c", 0.1243, 0.1858, 0.6411]], "relaxed_in": "r²SCAN", "starting_structure": "a calculated one from the Alexandria database"}, "values": {"band_gap_eV": 1.35, "gap_type": "indirect", "valence_top_at": "Γ", "conduction_bottom_at": "zone-boundary point k = (1, 0, 0)", "least_direct_gap_eV": 1.44, "least_direct_gap_at": "near k = (0.86, 0, −0.07)", "band_gap_with_spin_orbit_eV": null, "sizes_of_the_largest_moments_within_atomic_spheres_μB": {"Ag": 0.63}}, "ground_state": {"method": "r²SCAN", "program": "dft", "energy_above_hull_meV_per_atom": 36, "band_gap_eV": 0.1, "band_gap_with_spin_orbit_eV": 0.06, "magnetic_order": "ferromagnetic", "kind_of_order_is_decided_in_this_method": false}, "notes_on_the_results": {"notes": ["Both edges belong to the minority spin.", "The remaining notes are on the crystal's structure and ground state.", "The crystal's relaxation began in space group I422 with 11 atoms in the primitive cell, and didn't keep that symmetry.", "The crystal lies 36 meV per atom above another structure of this formula, a measured one (COD 1509209) in space group P2_1/c.", "The magnetic order is undecided, since the lowest states are too close to rank with confidence."]}, "run_times": {"this_property": ["HSE06 single point with band energies, 3 runs (22 atoms, 24 k-points, spin-polarised): from 89 s (bands at 10 k-points) to 1.8 min (bands at 5 k-points) on 16 vCPUs, summing to 4.9 min."]}}